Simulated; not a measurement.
{"formula": "Sc12Co6In", "space_group": "Im-3", "property": "orbital make-up of the electronic states", "method": {"name": "r²SCAN, with Löwdin's projections of the states", "program": "our DFT code", "known_error": "In our tests on 61 crystals, our DFT code and VASP agreed within 0.05 eV on a centre and 1 point on a share nine times in ten, but another choice of orbitals often changes a share by 10 to 60% of itself, and typically moves a centre by 0.1 eV, or by 0.3 for an early metal's d and 0.7 for a metal's p."}, "notes": ["Our DFT code projects the states on free atoms' orbitals, made orthogonal by Löwdin's method, and our own script averages over energy, so counts and shares are approximate.", "A shell's centre is the mean energy of the middle 80% of its filled states, over all its element's atoms, and its marks are the means around their 10% and 90% points. Its count includes its share of the bonds, so a formally empty shell has one too.", "Energies are from the Fermi level, and states are counted down to −12 eV, or −17 for Sc 3d, In 5s and In 5p. A shell may have gaps between its marks, so its centre is a mean and needn't be a level. Weight in a distant band can pull a mark far out, and the centre too.", "Densities of states are of both spins, and are converged to about 5%, except beside narrow peaks and in dips. Those at the Fermi level are averaged over about 0.1 eV, so beside a steep edge they take in its tail.", "The rest of the states lies in shells that aren't named, such as most elements' outer s, or in no orbital, as between the atoms. Most metals' empty p shells aren't projected on, so their neighbours' counts and shares take in part of that weight.", "The d shell of Sc is wide enough to take in part of the neighbours' states, so its weight in the filled states and at the Fermi level can be too high.", "These states are calculated without spin–orbit coupling, which would split In 5p.", "The remaining notes are on the crystal's structure and ground state.", "r²SCAN puts the magnetic metals Cr, Fe and Co too low in energy beside many of their compounds, so one that has been made can seem unstable, most of all where that element is among its competing phases.", "r²SCAN can give a metal moments that are too large, or that the real one lacks, and can choose the wrong order."], "values": {"filled_shells": {"Sc 3d": {"electrons_per_atom": 1.8, "centre_eV": -1.4, "lower_mark_eV": -3.1, "upper_mark_eV": -0.2}, "Co 3d": {"electrons_per_atom": 8.0, "centre_eV": -1.89, "lower_mark_eV": -3.1, "upper_mark_eV": -0.8}, "In 5s": {"electrons_per_atom": 1.3, "centre_eV": -5.71, "lower_mark_eV": -6.5, "upper_mark_eV": -3.0}, "In 5p": {"electrons_per_atom": 3.1, "centre_eV": -1.66, "lower_mark_eV": -3.5, "upper_mark_eV": -0.4}}, "states_at_the_fermi_level_per_eV_per_atom": 0.67, "mean_states_per_eV_per_atom_in_ranges_from_the_fermi_level": {"−1.5 to 0 eV": 1.23, "−0.3 to 0 eV": 0.87, "0 to 0.3 eV": 0.52, "0 to 1.5 eV": 1.04}, "shares_at_the_fermi_level_percent": {"Sc 3d": 59, "Co 3d": 24, "In 5p": 3, "the rest": 15}, "states_at_the_fermi_level_per_eV_per_atom_of_its_element": {"Sc 3d": 0.62, "Co 3d": 0.51, "In 5s": 0.004, "In 5p": 0.34}}, "structure": {"cell": {"a": 8.994}, "sites": [["Sc", "24g", 0, 0.1953, 0.2966], ["Co", "12e", 0.1191, 0, 0.5], ["In", "2a", 0, 0, 0]], "relaxed_in": "r²SCAN", "starting_structure": "a calculated one from the Alexandria database"}, "ground_state": {"method": "r²SCAN", "program": "our DFT code", "energy_above_hull_meV_per_atom": 47, "magnetic_order": "ferrimagnetic"}, "notes_on_the_results": {"notes": ["Within 1.5 eV of the Fermi level the density of states, per eV and atom and averaged over about 0.1 eV, is highest (2.21) at −1.40 eV. It stays above half of that from −2.58 to −1.07 eV, which reaches beyond those 1.5 eV. Within 1.5 eV of the Fermi level it is lowest (0.49) at +0.20 eV."]}, "run_times": {"this_property": ["Our DFT code, r²SCAN single point with density of states (19 atoms, 6×6×6 k-mesh, 11×11×11 k-mesh for the density of states, spin-polarised): 93 s on 16 vCPUs (AMD EPYC)."]}}